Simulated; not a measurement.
{"formula": "PrNHCl", "space_group": "P6_3mc", "property": "effective masses", "method": {"name": "r²SCAN without spin–orbit coupling or phonons, as the bare bands' conductivity masses, averaged over each edge's carriers at 300 K", "program": "Our DFT code and BoltzTraP2 26.3.1"}, "notes": ["A carrier's mass is the harmonic mean over directions.", "The distance to the next band is the least at one k-point, among the states within 0.1 eV of the edge.", "Real 4f levels, which are left out, can lie within the gap, and then take the place of a band edge.", "The remaining notes are on the crystal's structure and ground state.", "Pr is calculated as trivalent, with its 4f electrons held in the core, so their moment and levels are left out. Its PAW file is pslibrary's, regenerated with an added f projector that was set by agreement with VASP.", "The gap in r²SCAN is usually too narrow, but the 4f levels that are left out, above all Pr's and Tb's, can really lie inside a wide gap, and make the real one narrower still."], "caution": "Some of these results are doubtful; see the notes after them.", "values": {"electron_mass_mₑ": 1.0, "electron_masses_by_direction_mₑ": {"in the ab plane": 0.87, "along c": 1.6}, "electron_density_of_states_mass_mₑ": 2.2, "effective_density_of_conduction_states_at_300_K_per_cm3": 8.2e+19, "conduction_bottom_at": "Γ", "distance_to_the_next_conduction_band_eV": 0.0, "hole_mass_mₑ": 3.2, "hole_masses_by_direction_mₑ": {"in the ab plane": 2.7, "along c": 5.8}, "hole_density_of_states_mass_mₑ": 8.0, "effective_density_of_valence_states_at_300_K_per_cm3": 5.6e+20, "valence_top_at": "M", "distance_to_the_next_valence_band_eV": 0.0}, "structure": {"cell": {"a": 4.039, "c": 10.238}, "sites": [["Pr", "2b", "1/3", "2/3", 0], ["N", "2a", 0, 0, 0.0574], ["H", "2a", 0, 0, 0.1575], ["Cl", "2b", "1/3", "2/3", 0.3063]], "relaxed_in": "r²SCAN", "starting_structure": "a calculated one, made by putting other elements into a structure from the Materials Project or the Crystallography Open Database and relaxing it with the learned potential PET-OMat"}, "ground_state": {"method": "r²SCAN", "program": "our DFT code", "energy_above_hull_meV_per_atom": 0, "magnetic_order_without_4f_moments": "none"}, "notes_on_the_results": {"on_the_method": {"known_error": "We have no test on bands as narrow as its holes', whose masses depend strongly on the functional, and whose real carriers often hop as small polarons."}}, "run_times": {"this_property": ["Our DFT code, r²SCAN single point with band energies (8 atoms, 108 k-points, bands at 42 k-points): 10 s on 4 vCPUs (Intel Xeon).", "Our DFT code, r²SCAN single point with band energies, 4 runs (8 atoms, 108 k-points): from 6 s (bands at 206 k-points) to 12 s (bands at 320 k-points) on 16 vCPUs (Intel Xeon), summing to 37 s.", "BoltzTraP2, band interpolation and Boltzmann transport (8 atoms, 6 bands, 457 irreducible k-points): 10 s on 4 vCPUs (AMD EPYC).", "Together these used 11 vCPU-minutes."]}}